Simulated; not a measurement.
{"formula": "CdS", "space_group": "Pmmn", "property": "lattice thermal conductivity", "of": {"temperature_K": 300}, "method": {"name": "the phonons' Boltzmann equation with three-phonon, four-phonon and isotope scattering, and wave-like tunnelling between branches, on forces from r²SCAN+rVV10", "program": "The DFT code, phono3py 4.13 and FourPhonon 1.3, with our own scripts for the force constants", "known_error": "In our test of r²SCAN near 300 K on 44 crystals that are bonded in three dimensions, it lay typically 13% above single crystals' measured values and 50% above polycrystals', and one in ten was off by a factor of 2."}, "notes": ["The conductivity is a mean over directions, for the perfect lattice as it is at 0 K, whether or not that survives to this temperature.", "The force constants were fitted to the forces in 118 randomly displaced supercells, with Born charges found by perturbation theory with r²SCAN.", "The strongest bonds set the cubic forces' share, which says little of a loosely held atom.", "The carriers' medians are weighted by the heat that each mode carries, and that of the free path needn't be the product of the other two. These medians follow whichever modes still carry the heat, so more scattering can raise them.", "The carriers' speed along a direction is only its part that way, and the figures that name no direction are of the mean.", "Branches are counted from the lowest at each wavevector.", "The phonons' mesh has 675 wavevectors, and a listed mode's share of the heat is that of all its equivalent wavevectors together. The modes nearest Γ also stand for the longer waves that the mesh misses, so their shares, and those of the lowest frequencies, depend on the mesh. The four-phonon rates are sampled at random, so the lifetime and share of a mode that is scattered mostly that way can be far off.", "Tunnelling between branches is in the conductivity, and is left out of the shares of the heat and of the medians.", "An element's sites are numbered in the order in which the structure lists them.", "Wavevectors q are in the reciprocal axes of the conventional cell.", "The remaining notes are on the crystal's structure and ground state.", "The gap in r²SCAN+rVV10 is typically 20 to 30% too narrow, by our tests."], "caution": "The crystal's structure or ground state is in some doubt; see the notes after the results.", "values": {"conductivity_W_per_m_K": 2.2, "conductivity_by_axis_W_per_m_K": {"a": 3.3, "b": 1.9, "c": 1.4}, "isotopically_pure_conductivity_W_per_m_K": 2.2, "conductivity_in_100_nm_grains_W_per_m_K": 1.6, "conductivity_by_axis_within_one_100_nm_grain_W_per_m_K": {"a": 2.3, "b": 1.4, "c": 0.93}, "frequency_below_which_heat_is_carried_in_100_nm_grains_cm-1": {"50%": 40, "90%": 107}, "percent_of_heat_by_the_lowest_three_branches_in_100_nm_grains": 45, "lattice_thermal_diffusivity_mm2_per_s": 1.5, "isochoric_heat_capacity_MJ_per_m3_K": 1.42, "heat_carriers": {"median_free_path_nm": 26, "median_speed_km_per_s": 1.4, "median_lifetime_ps": 17, "percent_of_heat_capacity_that_carries_half_the_heat": 1.8}, "heat_carriers_along_the_best_direction": {"median_speed_km_per_s": 1.2, "median_lifetime_ps": 17, "percent_of_heat_capacity_that_carries_half_the_heat": 1.2}, "heat_carriers_along_the_worst_direction": {"median_speed_km_per_s": 1.1, "median_lifetime_ps": 26, "percent_of_heat_capacity_that_carries_half_the_heat": 0.36}, "frequency_below_which_heat_is_carried_cm-1": {"50%": 29, "90%": 95}, "percent_of_heat_by_frequency_cm-1": {"0 to 20": 31, "20 to 40": 33, "40 to 60": 17, "60 to 80": 7, "80 to 100": 4, "100 to 120": 3, "120 to 140": 2, "over 140": 4}, "percent_of_heat_by_branch": {"1": 20, "2": 27, "3": 11, "4": 6, "5": 3, "6": 4, "7 to 36": 29}, "modes_that_carry_the_most_heat": [{"branch": 2, "at": "q = (1/15, 0, 0)", "equivalent_wavevectors": 2, "frequency_cm-1": 9, "speed_km_per_s": 1.8, "lifetime_ps": 280, "percent_of_heat": 3.0}, {"branch": 2, "at": "q = (0, 0, 1/9)", "equivalent_wavevectors": 2, "frequency_cm-1": 10, "speed_km_per_s": 1.6, "lifetime_ps": 280, "percent_of_heat": 2.9}, {"branch": 3, "at": "q = (1/15, 0, 0)", "equivalent_wavevectors": 2, "frequency_cm-1": 20, "speed_km_per_s": 3.6, "lifetime_ps": 54, "percent_of_heat": 2.3}, {"branch": 2, "at": "q = (1/15, 1/5, 1/9)", "equivalent_wavevectors": 8, "frequency_cm-1": 18, "speed_km_per_s": 1.9, "lifetime_ps": 57, "percent_of_heat": 2.1}, {"branch": 2, "at": "q = (1/15, 1/5, 0)", "equivalent_wavevectors": 4, "frequency_cm-1": 15, "speed_km_per_s": 2.0, "lifetime_ps": 96, "percent_of_heat": 2.1}, {"branch": 1, "at": "q = (1/15, 1/5, 1/9)", "equivalent_wavevectors": 8, "frequency_cm-1": 12, "speed_km_per_s": 1.3, "lifetime_ps": 78, "percent_of_heat": 1.5}, {"branch": 2, "at": "q = (0, 1/5, 1/9)", "equivalent_wavevectors": 4, "frequency_cm-1": 12, "speed_km_per_s": 1.4, "lifetime_ps": 100, "percent_of_heat": 1.3}, {"branch": 2, "at": "q = (1/15, 0, 1/9)", "equivalent_wavevectors": 4, "frequency_cm-1": 12, "speed_km_per_s": 1.4, "lifetime_ps": 100, "percent_of_heat": 1.3}], "heat_capacity_weighted_anharmonic_linewidth_percent_of_frequency": 2.7, "cubic_forces_at_classical_thermal_displacements_percent_of_harmonic": 24, "four_phonon_percent_of_heat_carrying_phonons_scattering": 23, "tunnelling_percent_of_conductivity": 5}, "measured": ["Measured on CdS (P63mc): thermal conductivity 20 W/(m K) (300 K).", "Measured on CdS (greenockite, P63mc): thermal conductivity 14 W/(m K) (in the basal plane).", "Measured on CdS (wurtzite, P63mc): thermal conductivity 0.2 W/(cm K) (along c).", "Measured on CdS (P63mc): thermal conductivity 20 W/(m K) (283 K, handbook value).", "Measured on CdS (greenockite, P63mc): thermal conductivity 16 W/(m K) (along c).", "Measured on CdS (P63mc): thermal conductivity 15.9 W/(m K) (287 K)."], "structure": {"origin_choice": 2, "cell": {"a": 4.163, "b": 12.899, "c": 6.083}, "sites": [["Cd", "2a", 0.25, 0.25, 0.0881], ["Cd", "4e", 0.25, 0.6044, 0.4188], ["S", "2b", 0.25, 0.75, 0.1473], ["S", "4e", 0.25, 0.0945, 0.3406]], "relaxed_in": "r²SCAN+rVV10", "starting_structure": "a calculated one from the Alexandria database"}, "ground_state": {"method": "r²SCAN+rVV10", "program": "dft", "energy_above_hull_meV_per_atom": 101, "magnetic_order": "none"}, "notes_on_the_results": {"notes": ["The conductivity would be 36% higher without four-phonon scattering, and 3% lower in the relaxation-time approximation.", "Our own correction for the longest sound waves, which phono3py's mesh samples poorly, gives 10% of the conductivity.", "The grains' walls are taken to scatter every phonon. The conductivity in grains includes 0.11 W/(m K) of tunnelling, which was calculated again with the walls' scattering added to the modes' widths. The values by axis within one grain include tunnelling.", "Tunnelling isn't calculated again for the mean values without four-phonon scattering and with one isotope of each element, but is held at 0.11 W/(m K).", "By the fitted force constants, the lowest optical mode at Γ is 28 cm⁻¹, moving the atoms mostly along a, with 81% of its kinetic energy on Cd (81% on Cd2) and 19% on S (19% on S2); and the lowest mode of the waves that double the cell, at q = (0, 0, 1/2), is 14 cm⁻¹, with 77% of its kinetic energy on Cd (56% on Cd2 and 21% on Cd1) and 23% on S (16% on S2). Under 40 cm⁻¹ the fit can be off by tens of cm⁻¹, and can hide a weak instability. A mode can be low because its atoms are heavy, so these shares needn't show which atom is held most loosely.", "A separate calculation of its harmonic spectrum, by frozen waves, found no imaginary mode at its own wavevectors.", "The remaining notes are on the crystal's structure and ground state.", "The crystal lies 101 meV per atom above another structure of this formula, a measured one (COD 1011054) in space group P6_3mc."]}, "run_times": {"this_property": ["Drawing of randomly displaced supercells: 1 s on 4 vCPUs (Intel Xeon).", "r²SCAN+rVV10 single point, 122 runs: from 8 s (48 atoms, 4 k-points) to 61 s (60 atoms, 16 k-points) on 16 vCPUs, summing to 38 min.", "r²SCAN DFPT permittivity and Born charges with their ground state (12 atoms, 60 k-points, further k-points of its own for the field's response): 60 s on 16 vCPUs (Intel Xeon).", "phono3py and FourPhonon, phonon Boltzmann transport with three-phonon scattering and randomly sampled four-phonon processes, after a fit of force constants to given forces (12 atoms, 675 three-phonon q-points): 2.8 min on 16 vCPUs (AMD EPYC).", "Together these used 11 vCPU-hours."]}}